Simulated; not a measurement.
{"formula": "CaFeF5", "space_group": "C2/c", "property": "Bader charges", "method": {"name": "r²SCAN+U (U = 2.5 eV on Fe), with Bader's analysis of the density", "program": "our DFT code", "known_error": "In our tests on over 100 crystals, our DFT code's and VASP's mean charges of an element differed by 0.01 e in the median, and by about 0.3 e at most, in perchlorates, where our DFT code's match a calculation with all the electrons."}, "notes": ["A Bader charge is not an oxidation state: in a salt it's usually smaller, and in an alloy it also counts how the atoms share the space.", "Our own script averages the atoms' charges, and gives any maximum of the density on a bond between two like atoms of a non-metal or metalloid to those atoms.", "The remaining notes are on the crystal's structure and ground state.", "In our tests on five chlorides and bromides, the gap in r²SCAN with a U was up to 1.5 eV too narrow. We have tested no fluoride, whose gap may be several eV too narrow.", "r²SCAN+U can choose the wrong magnetic order, or give one to a crystal that really has none."], "structure": {"cell": {"a": 9.029, "b": 6.488, "c": 7.648, "beta": 115.16}, "sites": [["Ca", "4e", 0, 0.4553, 0.25], ["Fe", "4a", 0, 0, 0], ["F", "4e", 0, 0.0782, 0.25], ["F", "8f", 0.0126, 0.2965, 0.9706], ["F", "8f", 0.2303, 0.022, 0.6191]], "relaxed_in": "r²SCAN+U (U = 2.5 eV on Fe)", "starting_structure": "a calculated one from the Materials Project"}, "values": {"mean_charges_e": {"Ca": 1.72, "Fe": 2.16, "F": -0.78}, "mean_basin_volumes_Å3": {"Ca": 11.8, "Fe": 7.2, "F": 16.3}}, "ground_state": {"method": "r²SCAN+U", "program": "our DFT code", "energy_above_hull_meV_per_atom": 17, "magnetic_order": "antiferromagnetic"}, "run_times": {"this_property": ["Our DFT code, r²SCAN+U single point with Bader charges (28 atoms, 105 k-points, spin-polarised): 78 s on 16 vCPUs (AMD EPYC)."]}}